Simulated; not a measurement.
{"formula": "P4ON6", "space_group": "Pnnm", "property": "point defect", "of": {"defect": "S on N's site", "site": ["N", "8h", 0.1754, 0.8795, 0.2986]}, "method": {"name": "r²SCAN supercell at one k-point, searched from several starting structures in PBEsol, corrected for its size, and set against HSE06's band edges", "program": "VASP 6.6.1, with our DFT code for the band edges and the permittivity, and pydefect 0.10.1 for the correction", "known_error": "Twenty donors' levels were 0.15 eV from measured ones on average, but the seven deeper than 0.1 eV were 0.4 off and the worst 1.4; formation energies were 0.5 eV off for Schottky and Frenkel pairs, nearly all in halides, and a like calculation of neutral oxygen vacancies was 0.8 eV off."}, "notes": ["The remaining notes are on the crystal's structure and ground state.", "The gap in r²SCAN is typically 20 to 30% too narrow, by our tests."], "caution": "Some of these results are doubtful; see the notes after them.", "values": {"host_band_gap_eV": 6.02, "stable_charges": [1, -1], "further_charges_may_be_stable": true, "transition_levels": [{"charges": "+1/-1", "above_valence_band_eV": 3.24, "below_conduction_band_eV": 2.78}], "formation_energy_with_fermi_level_at_valence_band_top_eV": {"+1": -0.96, "0": 2.35, "-1": 5.51}, "formation_energy_with_fermi_level_in_mid_gap_eV": 2.05, "growth_for_these_energies": {"chemical_potentials_from_elements_at_0_K_eV": {"S": -0.39, "N": -0.68}, "in_equilibrium_with": ["elemental P", "solid PON from the Materials Project", "solid P₄S₃ from the Materials Project"]}, "capture_of_a_carrier": {"charge_before": -1, "captures": "hole", "zero_phonon_line_eV": 3.17, "relaxation_energy_eV": 1.23, "mean_phonon_energy_meV": 66, "huang_rhys_factor": 18.6, "classical_barrier_to_nonradiative_capture_eV": 0.76, "emission_peak_if_radiative_eV": 1.94, "emission_width_at_300_K_eV": 0.73}}, "structure": {"cell": {"a": 6.115, "b": 6.859, "c": 6.839}, "sites": [["P", "4e", 0, 0, 0.1859], ["P", "4g", 0.2057, 0.36, 0], ["O", "2c", 0, 0.5, 0], ["N", "4g", 0.1021, 0.137, 0], ["N", "8h", 0.1754, 0.8795, 0.2986]], "relaxed_in": "r²SCAN", "starting_structure": "a calculated one from the Materials Project"}, "ground_state": {"method": "r²SCAN", "program": "our DFT code", "energy_above_hull_meV_per_atom": 0, "magnetic_order": "none"}, "notes_on_the_results": {"notes": ["Charges from +1 to −3 were calculated, in a supercell of 88 atoms whose images lie 11.5 Å apart. There, at one mean-value k-point, away from Γ, VASP relaxed 20 defect structures with PBEsol, and then, with r²SCAN, the best at each charge that the defect held. A relaxation stops, often at its first step in the second functional, once it is predicted to gain under 4 meV more in the first or 8 meV in the second, and that gain is counted. One that runs out of steps may have up to 50 meV left. The size correction (after Kumagai and Oba) uses a static permittivity of 6.0 to 7.6 by axis. Of two sites it is on the one that is lowest at a charge of +1, by 1.02 eV in PBEsol. Its other charges were started only there, and on another site its levels may differ.", "Aligned by the mean electrostatic potential, HSE06's valence-band top lies 0.65 eV below r²SCAN's, and its conduction-band bottom 0.26 eV above r²SCAN's, whose gap is 5.11 eV with the supercell's settings. Unless it is said below, a deep level stays put while those edges move, so its depth changes by that edge's shift.", "The level (+1/−1) takes more than one electron at once, but there the charge 0 lies 0.07 eV higher, so near that a negative U isn't shown.", "At a charge of +1, it has 2 P at 2.07 Å, where N had 2 P at 1.56 Å, and lies 0.9 Å off the site. At a charge of −1, it has 1 P at 1.94 Å, where N had 2 P at 1.56 Å (of which 1 P is now 2.77 Å away), and lies 1.3 Å off the site, and one N atom has moved 0.7 Å away from the defect's site. At a charge of −3, it has 1 P at 1.97 Å, where N had 2 P at 1.56 Å (of which 2 P are now 2.87 to 2.98 Å away), and lies 1.9 Å off the site, and one P atom has moved 0.9 Å towards the defect's site.", "By these energies the crystal can't form from N₂ and O₂ at 1000 K and 1 bar (−1.03 eV for N and −1.10 eV for O), so the growth that needs the least of those gases is taken, whether or not it is the best.", "At a charge of −1 the defect can capture a hole from the valence-band top, which frees 3.17 eV. The atoms then move, by 3.1 amu^½ Å in mass-weighted distance, and give 1.23 eV to phonons, so the emission peaks at 1.94 eV. Of that relaxation, 0.27 eV is the correction for the cell's size, mostly for the ions' polarisation beyond it. The motion and its forces are only those within the cell. By the forces that set off that motion, the phonons' mean energy is 66 meV, and so the Huang–Rhys factor is 19. That makes the band 0.67 eV wide at half its height in the cold, and 0.73 eV at 300 K. The two states' parabolas cross 0.76 eV up, which is the classical barrier to capture without light. Any error in HSE06's gap passes into these energies. This capture is at the level (0/−1), 3.17 eV above the valence-band top and 2.85 eV below the conduction-band bottom. That isn't among the levels above, since the state at a charge of 0 misses being stable by 0.07 eV where it comes nearest. In that state, with one unpaired electron and 90% of the atoms' spin on one P, one S and one N, it has 1 P at 1.98 Å, where N had 2 P at 1.56 Å (of which 1 P is now 2.44 Å away), and lies 1.1 Å off the site. Stiff modes rule the phonons' mean energy, so the Huang–Rhys factor is a lower bound. The hole is taken from its band's edge, though by this method it first traps itself in this crystal, by 0.50 eV, which would lower the zero-phonon line by as much. In our tests in GaN, this method's emission peaks were 0.15 to 0.9 eV too low.", "At a charge of −3, but for the move of the conduction-band bottom to HSE06's, electrons are bound hardly more deeply than in the perfect crystal, if at all, and may lie on the host. So that charge isn't counted. Whether a charge more negative than −1 is stable isn't known, since that turns on an energy that this method can't give.", "These numbers aren't settled, and are only for information. With the Fermi level at the valence-band top, the formation energy came out at 10.13 eV at a charge of −2 and 14.13 eV at −3. Counted from the valence-band top, the runs put the level (−1/−3) at 4.31 eV.", "With the Fermi level less than 0.96 eV above the valence-band top, or less than 0.50 eV below the conduction-band bottom, its energy is below zero, so it would form until it had pushed the Fermi level back.", "Only the nearest neighbours are listed, so longer bonds may be left out. HSE06 often makes so wide a gap too narrow, by a few tenths of an eV or, in the widest, by over 2 eV, so levels may lie further from one edge or both than is given, and one just inside the true gap may be missed. The edges' error also passes into the formation energies of charged states, and of those with a shallow or localised carrier."]}, "run_times": {"this_property": ["Our DFT code, r²SCAN single point (22 atoms, 36 k-points): 8 s on 4 vCPUs (AMD EPYC).", "Our DFT code, HSE06 single point with band energies (22 atoms, 3×3×3 k-mesh, bands at 7 k-points): 84 s on 16 vCPUs (AMD EPYC).", "Our DFT code, r²SCAN single point with band energies (22 atoms, 90 k-points, bands at 4 k-points): 13 s on 4 vCPUs (AMD EPYC).", "Our DFT code, r²SCAN DFPT Γ-point phonons, permittivity and Born charges with their ground state (22 atoms, 36 k-points, further k-points of its own for the field's response): 30 s on 16 vCPUs (AMD EPYC).", "pydefect, finite-size charge corrections, 22 runs: 2 to 3 s each on 4 vCPUs (AMD EPYC), summing to 48 s.", "Its runs, timed or not, include those on the perfect crystal, and any on an element, but not those behind its hull of competing phases."]}}